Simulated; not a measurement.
{"formula": "Rb2WF6", "space_group": "P-3m1", "property": "orbital make-up of the electronic states", "method": {"name": "r²SCAN+U (U = 3 eV on W), with Löwdin's projections of the states", "program": "our DFT code", "known_error": "In our tests on eleven compounds of Cr to Ni, VASP's U, which acts on other orbitals than our DFT code's, gave the d states 1 to 9 points more of the valence edge, in one made the lowest empty state another band's, and moved the d states' centre up by up to 0.4 eV and the anion's p down by up to 0.6 in the five where those were compared, while another choice of orbitals often changes a share by 10 to 60% of itself."}, "notes": ["Our DFT code projects the states on free atoms' orbitals, made orthogonal by Löwdin's method, and our own script averages over energy, so counts and shares are approximate.", "A shell's centre is the mean energy of the middle 80% of its filled states, over all its element's atoms, and its marks are the means around their 10% and 90% points. Its count includes its share of the bonds, so a formally empty shell has one too.", "What a shell has below the lowest energy that is counted, as in the 2s bands of N, O and F, is left out, so its count can be short.", "Energies are from the valence-band top, and states are counted down to −12 eV, or −17 for Rb 4p. A shell may have gaps between its marks, so its centre is a mean and needn't be a level. Weight in a distant band can pull a mark far out, and the centre too.", "The U lowers the filled states of the shell that it acts on and raises the empty ones, so these figures depend on its size.", "The shares of the highest filled and the lowest empty state are means over any states that are degenerate with them. Those within 0.3 eV can differ, since a flatter band nearby can outweigh that state.", "The rest of the states lies in shells that aren't named, such as most elements' outer s, or in no orbital, as between the atoms. Most metals' empty p shells aren't projected on, so their neighbours' counts and shares take in part of that weight.", "These states are calculated without spin–orbit coupling, which would split Rb 4p and W 5d.", "The remaining notes are on the crystal's structure and ground state.", "The gap in r²SCAN+U may be too narrow, but a U on Mo or W can also open a gap in a crystal that is really a metal.", "The magnetic orders were compared without spin–orbit coupling, which is strong on W, and can change which is lowest.", "r²SCAN+U can choose the wrong magnetic order, or give one to a crystal that really has none."], "caution": "The crystal's structure or ground state is in some doubt; see the notes after the results.", "structure": {"cell": {"a": 6.005, "c": 4.82}, "sites": [["Rb", "2d", "1/3", "2/3", 0.2978], ["W", "1a", 0, 0, 0], ["F", "6i", 0.1574, 0.8426, 0.7686]], "relaxed_in": "r²SCAN+U (U = 3 eV on W)", "starting_structure": "a calculated one, made by putting other elements into a structure from the Materials Project or the Crystallography Open Database and relaxing it with the learned potential PET-OMat"}, "values": {"filled_shells": {"Rb 4p": {"electrons_per_atom": 6.0, "centre_eV": -10.03, "lower_mark_eV": -10.2, "upper_mark_eV": -9.6}, "W 5d": {"electrons_per_atom": 3.3, "centre_eV": -4.08, "lower_mark_eV": -6.7, "upper_mark_eV": -0.1}, "F 2p": {"electrons_per_atom": 5.6, "centre_eV": -4.91, "lower_mark_eV": -6.5, "upper_mark_eV": -4.0}}, "shares_within_0.3_eV_of_the_valence_band_top_percent": {"W 5d": 62, "F 2p": 35, "the rest": 2}, "shares_within_0.3_eV_of_the_conduction_band_bottom_percent": {"W 5d": 79, "F 2p": 18, "the rest": 3}, "shares_of_the_highest_filled_state_percent": {"W 5d": 62, "F 2p": 37, "the rest": 1}, "shares_of_the_lowest_empty_state_percent": {"W 5d": 77, "F 2p": 18, "the rest": 5}, "other_spins_edge_below_the_valence_band_top_eV": 3.78, "other_spins_edge_above_the_conduction_band_bottom_eV": 0.88, "top_and_bottom_have_opposite_spins": false}, "ground_state": {"method": "r²SCAN+U", "program": "our DFT code", "energy_above_hull_meV_per_atom": 0, "magnetic_order": "ferromagnetic", "kind_of_order_is_decided_in_this_method": false}, "notes_on_the_results": {"notes": ["The highest energy at which Rb 4p holds most of the states is −9.82 eV, and the next band begins 2.85 eV above that.", "The remaining notes are on the crystal's structure and ground state.", "The lowest calculated mixture of competing phases rests on the fitted energy of W, with which that metal's compounds are usually off by 0.1 eV for each of its atoms, and seldom by over 0.3. Alloys and other metal-rich compounds of W are left out in r²SCAN+U, and one of them might lower the mixture.", "The magnetic order is undecided, since the lowest states are too close to rank with confidence.", "The gap depends on the order: in r²SCAN+U and on the same k-points, another state, with opposed spins and no net moment, has a gap that is 0.06 eV wider.", "The electrons with a U may settle in several states, and this is the lowest that a search found in this cell."]}, "run_times": {"this_property": ["Our DFT code, r²SCAN+U single point with density of states (9 atoms, 5×5×5 k-mesh, 1,452-point k-mesh for the density of states, spin-polarised): 20 s on 16 vCPUs (Intel Xeon)."]}}